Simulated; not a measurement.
{"formula": "Ca2Ni3O8", "space_group": "C2/m", "property": "Seebeck coefficient against doping and temperature", "of": {"carriers": "electrons"}, "method": {"name": "Boltzmann equation at a constant relaxation time, on r²SCAN+U's bands with spin–orbit coupling", "program": "The DFT code and BoltzTraP2 26.3.1", "known_error": "In our only tests with gaps over 1 eV in r²SCAN, on three oxides and TiCoSb, whose gaps reach 2.2 eV, it fell short of all 14 measured coefficients, typically by a third."}, "notes": ["BoltzTraP2 interpolated the bands from 291 k-points that symmetry leaves distinct, and misses further points near the edges by about 1 meV.", "Each mass is that of one parabolic band with as many electrons and the same conductivity or Seebeck coefficient. Those are of the electrons alone, and count the undoped crystal's own among them.", "The values without an axis are for grains of all orientations side by side. In so low a symmetry the axes are the conductivity's principal ones, which are found anew at each doping and temperature.", "While one sign of carrier conducts, the coefficient depends on how the relaxation time changes with energy, and not on its length. The second set of values has scattering in proportion to the density of states, which in doped crystals missed measurements by more, nearly always falling short, and sometimes had the wrong sign.", "Doping only moves the Fermi level in the static crystal's bands, which is crude at 10²¹ per cm³. Phonon drag and polarons are left out, and whether the crystal can be so doped or so heated isn't calculated.", "The remaining notes are on the crystal's structure and ground state.", "In a compound of low-spin Fe, Co or Ni without moments, the gap in r²SCAN+U can be too wide as well as too narrow."], "caution": "Some of these results are doubtful; see the notes after them.", "structure": {"cell": {"a": 10.895, "b": 5.728, "c": 4.875, "beta": 109.3}, "sites": [["Ca", "4i", 0.2767, 0, 0.8336], ["Ni", "2a", 0, 0, 0], ["Ni", "4h", 0, 0.2528, 0.5], ["O", "4i", 0.0944, 0, 0.3994], ["O", "4i", 0.3989, 0, 0.5386], ["O", "8j", 0.0987, 0.2231, 0.8891]], "relaxed_in": "r²SCAN+U (U = 2.4 eV on Ni)", "starting_structure": "a calculated one from the Materials Project"}, "values": {"net_doping_per_cm3": [1e+18, 1e+19, 1e+20, 1e+21], "seebeck_coefficient_microvolt_per_K": {"300 K": [-698, -500, -303, -118], "600 K": [-764, -566, -368, -173], "900 K": [-454, -592, -405, -208]}, "seebeck_coefficient_with_scattering_by_density_of_states_microvolt_per_K": {"300 K": [-662, -464, -268, -92], "600 K": [-734, -536, -338, -146], "900 K": [-410, -560, -374, -176]}, "seebeck_coefficient_by_axis_microvolt_per_K": {"best conducting": {"300 K": [-702, -504, -307, -123], "600 K": [-768, -569, -371, -175], "900 K": [-560, -596, -405, -207]}, "second": {"300 K": [-688, -490, -292, -106], "600 K": [-756, -558, -360, -167], "900 K": [-230, -578, -402, -208]}, "third": {"300 K": [-711, -512, -314, -117], "600 K": [-768, -569, -371, -174], "900 K": [-557, -604, -413, -218]}}, "conductivity_over_relaxation_time_1e18_per_ohm_m_s": {"300 K": [0.014, 0.14, 1.4, 13], "600 K": [0.011, 0.11, 1.1, 10], "900 K": [0.019, 0.093, 0.91, 8.5]}, "conductivity_over_relaxation_time_by_axis_1e18_per_ohm_m_s": {"best conducting": {"300 K": [0.027, 0.27, 2.7, 25], "600 K": [0.023, 0.23, 2.3, 22], "900 K": [0.036, 0.19, 1.9, 17]}, "second": {"300 K": [0.012, 0.12, 1.2, 10], "600 K": [0.0093, 0.093, 0.91, 8.2], "900 K": [0.018, 0.075, 0.72, 6.6]}, "third": {"300 K": [0.002, 0.02, 0.2, 1.9], "600 K": [0.0017, 0.017, 0.17, 1.6], "900 K": [0.0027, 0.014, 0.14, 1.3]}}, "undoped_seebeck_coefficient_microvolt_per_K": {"600 K": -253, "900 K": -218}, "undoped_seebeck_coefficient_with_scattering_by_density_of_states_microvolt_per_K": {"600 K": -187, "900 K": -172}, "undoped_seebeck_coefficient_by_axis_microvolt_per_K": {"best conducting": {"600 K": -480, "900 K": -390}, "second": {"600 K": 145, "900 K": 71}, "third": {"600 K": -782, "900 K": -374}}, "undoped_conductivity_over_relaxation_time_1e18_per_ohm_m_s": {"600 K": 0.00027, "900 K": 0.016}, "undoped_conductivity_over_relaxation_time_by_axis_1e18_per_ohm_m_s": {"best conducting": {"600 K": 0.00047, "900 K": 0.028}, "second": {"600 K": 0.00031, "900 K": 0.017}, "third": {"600 K": 2.9e-05, "900 K": 0.002}}, "undoped_carriers_of_each_sign_per_cm3": {"600 K": 1.4e+16, "900 K": 1.1e+18}, "fermi_level_above_the_conduction_band_bottom_eV": {"300 K": [-0.15, -0.09, -0.03, 0.05], "600 K": [-0.36, -0.24, -0.11, 0.02], "900 K": [-0.54, -0.4, -0.22, -0.03]}, "conductivity_mass_in_electron_masses": {"300 K": [2.1, 2.1, 2.1, 2.3], "600 K": [2.5, 2.5, 2.5, 2.7], "900 K": [3.1, 3.1, 3.1, 3.3]}, "seebeck_mass_in_electron_masses": {"300 K": [4.9, 4.9, 4.8, 4.4], "600 K": [4.1, 4.1, 4.1, 3.8], "900 K": [3.6, 3.6, 3.6, 3.4]}, "highest_power_factor_over_relaxation_time_1e10_W_per_m_K2_s": {"300 K": 19, "600 K": 31, "900 K": 37}, "doping_at_that_power_factor_per_cm3": {"300 K": 5e+20, "600 K": 9e+20, "900 K": 1e+21}, "seebeck_coefficient_at_that_power_factor_microvolt_per_K": {"300 K": -164, "600 K": -179, "900 K": -208}, "gap_of_these_bands_eV": 1.15}, "ground_state": {"method": "r²SCAN+U", "program": "dft", "energy_above_hull_meV_per_atom": 29, "magnetic_order": "none"}, "notes_on_the_results": {"notes": ["The undoped crystal's own electrons and holes change the coefficient by 10 μV/K or more up to 10¹⁹ per cm³ at 900 K, and the second set's often at heavier doping and lower temperature too. Those values hang on the gap, and on giving electrons and holes the same relaxation time. HSE06 gives these bands a gap of 2.47 eV.", "The bands have a gap of 1.15 eV, against a gap of 1.15 eV without spin–orbit coupling.", "Within 0.3 eV of their bottom, the conduction bands have minima at a point near k = (0, 0.44, 0.38) (2 valleys), at the zone-boundary point k = (0, 0, 0.5) (one valley, 0.23 eV higher) and at a point near k = (0.49, 0.51, −0.26) (4 valleys, 0.25 eV higher). Here k is in the reciprocal axes of the conventional cell. Valleys with a barrier of under 15 meV between them count as one.", "The undoped values hang on the gap, and the coefficient above all on the assumption that electrons and holes have the same relaxation time. At 600 K they hold only for a perfect crystal, since a real one's defects can outnumber so few carriers. At 600 K the coefficient can be tens of μV/K off, since the sums count no state over 18 kT from the Fermi level. At 300 K the gap is too wide for the sums to give them.", "The highest power factor is sought among the dopings of 10¹⁷ to 10²¹ per cm³ that give the coefficient the carriers' own sign, and leave the Fermi level within 0.5 eV of the gap. At 900 K it is still rising at one of those limits.", "The remaining notes are on the crystal's structure and ground state.", "Learned potentials relaxed some other structures of this formula and put them higher, and DFT didn't calculate them, so one may still be lower."]}, "run_times": {"this_property": ["r²SCAN+U+SOC single point with band energies, 2 runs (13 atoms, 72 k-points): 21 s (bands at 88 k-points) and 49 s (bands at 243 k-points) on 16 vCPUs (AMD EPYC).", "BoltzTraP2, band interpolation and Boltzmann transport (13 atoms, 12 bands, 291 irreducible k-points): 8 s on 4 vCPUs (AMD EPYC).", "BoltzTraP2, band interpolation and search for valleys (13 atoms, 12 bands, 291 irreducible k-points): 3 s on 4 vCPUs (AMD EPYC).", "Together these used 19 vCPU-minutes."]}}